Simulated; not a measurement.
{"material": "amorphous TaYO₄ on SiGe₃", "family": "amorphous insulators on silicon, germanium and other cubic channels", "design": {"channel": "SiGe3", "host": "Ta", "guest": "Y", "share": 0.5, "nitrogen": 0}, "what": "one cell of amorphous TaYO₄", "formula": "Ta16Y16O64", "method": "Quenched from the melt with the learned potential PET-MAD, which also gave the vibrations, and relaxed with its cell in r²SCAN (our DFT code). The gap with vibrations is from one snapshot, so its difference from the gap at rest is noisy. A gap is at Γ. It passes over one filled level for every 20 anions, and up to as many empty ones that are spread over fewer than ten atoms. The optical permittivity is from r²SCAN in VASP.", "check_against_measurements": {"summary": "This method failed its check, against internal photoemission from one group on 12 channels and photoemission from seven groups on silicon. Between channels, a change in the insulator's conduction edge over the channel's valence edge was 0.68 eV off (root mean square), where 0.5 was allowed and predicting no change gives 0.70. A change of insulator was 0.69 eV off for electrons, against 0.64, and 0.87 for holes, against 0.92. Without silica, both were about twice as far off as predicting no change. Against internal photoemission, the conduction edges of insulators other than silica lay 0.5 eV too low on silicon, on average, and 0.5 eV too high on germanium. Barriers for holes were 0.7 eV too high on average, and Al₂O₃'s and HfO₂'s on silicon 0.9 to 2.3 eV too high. Nine of the alloy channels weren't compared, SiGe among them. The channel's gap, which the barrier for electrons subtracts, is unchecked, as are the density, the permittivity and the bonds.", "properties": {}}, "caveats": ["By our own rule, a cell is partly crystallised if its cations' strongest Bragg peak is over half a perfect crystal's. Glassy ones have 0.15 to 0.4 of it, and some lie between.", "The hybrid's gaps of these glasses can miss those of real films by about 2 eV either way. Silica's is 9.9 eV against a measured 8.9 (Afanas'ev and Stesmans, 2000)."], "quench_ps": 14.1, "partly_crystallised": false, "density_g_cm3": 6.656, "optical_permittivity_zz": 3.984, "gap_ev": {"r2scan": 4.178, "hse06": 5.24, "dielectric_dependent_pbe0": 6.015, "dielectric_dependent_pbe0_with_vibrations": 5.642}, "cations": {"Ta": {"anions_around": 5.938, "median_bond_angstrom": 1.984}, "Y": {"anions_around": 7.125, "median_bond_angstrom": 2.343}}, "largest_force_left_ev_angstrom": 0.054, "structure_from_learned_potential": {"lattice_angstrom": [[11.065, 0.0, 0.0], [0.0, 11.065, 0.0], [0.0, 0.0, 11.065]], "sites_fractional": [["O", 0.1008, 0.3114, 0.9004], ["Y", 0.3954, 0.6765, 0.5656], ["O", 0.6779, 0.1902, 0.8752], ["O", 0.5798, 0.3625, 0.9936], ["Y", 0.9178, 0.9928, 0.2913], ["Y", 0.1814, 0.8809, 0.7529], ["O", 0.5329, 0.1038, 0.1765], ["O", 0.4113, 0.5248, 0.1987], ["O", 0.5593, 0.6777, 0.6868], ["O", 0.697, 0.1883, 0.6515], ["Ta", 0.6161, 0.8274, 0.3458], ["O", 0.7862, 0.9838, 0.7073], ["Y", 0.2029, 0.4867, 0.7875], ["O", 0.5015, 0.7835, 0.915], ["Y", 0.6376, 0.8391, 0.7795], ["Ta", 0.0835, 0.4133, 0.3319], ["Ta", 0.1425, 0.2001, 0.7698], ["O", 0.852, 0.1669, 0.2046], ["Ta", 0.7171, 0.3777, 0.8902], ["O", 0.1202, 0.2434, 0.2584], ["O", 0.4587, 0.0642, 0.9341], ["Ta", 0.8162, 0.3165, 0.312], ["O", 0.1653, 0.0007, 0.3885], ["O", 0.2786, 0.6975, 0.7687], ["O", 0.9385, 0.3059, 0.4343], ["O", 0.3229, 0.2415, 0.8503], ["O", 0.7556, 0.4671, 0.3424], ["O", 0.6869, 0.8762, 0.5034], ["O", 0.2827, 0.8779, 0.9307], ["O", 0.3127, 0.4995, 0.6206], ["Ta", 0.3676, 0.3746, 0.5149], ["O", 0.402, 0.2321, 0.5933], ["O", 0.2906, 0.847, 0.5619], ["O", 0.0374, 0.817, 0.8758], ["O", 0.7667, 0.7517, 0.9428], ["O", 0.8818, 0.1122, 0.9446], ["O", 0.5368, 0.0583, 0.4448], ["O", 0.6637, 0.7203, 0.2038], ["Y", 0.698, 0.1594, 0.0723], ["Y", 0.1125, 0.8673, 0.0526], ["Ta", 0.8335, 0.141, 0.7857], ["Ta", 0.3453, 0.7087, 0.9319], ["O", 0.8225, 0.3402, 0.0148], ["O", 0.1474, 0.0746, 0.9171], ["O", 0.7008, 0.1923, 0.4108], ["Y", 0.5088, 0.1821, 0.7655], ["O", 0.037, 0.8497, 0.6152], ["Y", 0.3461, 0.0346, 0.5229], ["Y", 0.4014, 0.3997, 0.0524], ["O", 0.7327, 0.9322, 0.2591], ["O", 0.1604, 0.7835, 0.237], ["O", 0.2276, 0.361, 0.4258], ["O", 0.1985, 0.6698, 0.0333], ["O", 0.7747, 0.5056, 0.5858], ["O", 0.2922, 0.0067, 0.1258], ["Y", 0.138, 0.7918, 0.4325], ["Ta", 0.7582, 0.8229, 0.0949], ["O", 0.1675, 0.5067, 0.2173], ["O", 0.3578, 0.5302, 0.9184], ["O", 0.7357, 0.5372, 0.8268], ["Ta", 0.5388, 0.189, 0.321], ["O", 0.0665, 0.043, 0.1612], ["O", 0.3562, 0.142, 0.3423], ["O", 0.5444, 0.0036, 0.669], ["O", 0.9187, 0.8498, 0.1321], ["O", 0.5816, 0.3808, 0.7487], ["Ta", 0.6338, 0.5216, 0.6657], ["O", 0.6709, 0.9534, 0.0289], ["O", 0.5191, 0.4865, 0.5306], ["O", 0.2388, 0.07, 0.69], ["O", 0.4766, 0.8891, 0.2918], ["O", 0.4686, 0.3444, 0.3682], ["O", 0.2928, 0.2349, 0.097], ["Y", 0.9124, 0.6797, 0.8229], ["O", 0.0422, 0.5249, 0.4494], ["Ta", 0.2728, 0.6499, 0.2096], ["O", 0.2905, 0.659, 0.3855], ["Y", 0.5721, 0.5185, 0.3208], ["O", 0.8551, 0.031, 0.4932], ["O", 0.1421, 0.3299, 0.6627], ["O", 0.8476, 0.3166, 0.7691], ["O", 0.9939, 0.1306, 0.719], ["Y", 0.4725, 0.9174, 0.0861], ["Ta", 0.6826, 0.0621, 0.5448], ["Y", 0.952, 0.4194, 0.6065], ["Ta", 0.3027, 0.1158, 0.9764], ["O", 0.8074, 0.7541, 0.6762], ["Ta", 0.8769, 0.8675, 0.5656], ["O", 0.3918, 0.7389, 0.1152], ["O", 0.9484, 0.3875, 0.2157], ["O", 0.0268, 0.5472, 0.7407], ["O", 0.5499, 0.6877, 0.4204], ["Ta", 0.2104, 0.1003, 0.2556], ["O", 0.646, 0.2972, 0.2241], ["Y", 0.9986, 0.2377, 0.0681], ["O", 0.9294, 0.8182, 0.4108]]}, "structure_after_r2scan": {"lattice_angstrom": [[11.192, -0.251, 0.279], [-0.251, 10.822, -0.173], [0.279, -0.173, 11.018]], "sites_fractional": [["O", 0.1333, 0.3414, 0.9116], ["Y", 0.4053, 0.684, 0.5595], ["O", 0.6817, 0.1873, 0.8766], ["O", 0.5335, 0.3325, 0.9819], ["Y", 0.9213, 0.9942, 0.2853], ["Y", 0.1745, 0.8725, 0.7478], ["O", 0.5412, 0.1019, 0.1977], ["O", 0.4191, 0.5173, 0.1587], ["O", 0.5559, 0.6959, 0.6929], ["O", 0.7613, 0.2107, 0.638], ["Ta", 0.626, 0.8149, 0.3503], ["O", 0.8195, 0.9952, 0.7194], ["Y", 0.1848, 0.5185, 0.7828], ["O", 0.5061, 0.7996, 0.9233], ["Y", 0.6473, 0.8589, 0.7879], ["Ta", 0.0905, 0.4079, 0.3358], ["Ta", 0.1594, 0.2109, 0.7843], ["O", 0.8531, 0.1688, 0.201], ["Ta", 0.6883, 0.3875, 0.9078], ["O", 0.0959, 0.2135, 0.2842], ["O", 0.4561, 0.0524, 0.9465], ["Ta", 0.8204, 0.3388, 0.2919], ["O", 0.1693, 0.9804, 0.3877], ["O", 0.2915, 0.7126, 0.7696], ["O", 0.9308, 0.3365, 0.423], ["O", 0.3236, 0.2146, 0.8697], ["O", 0.7667, 0.4945, 0.3133], ["O", 0.6873, 0.8906, 0.4999], ["O", 0.2613, 0.8914, 0.9337], ["O", 0.2783, 0.5353, 0.5971], ["Ta", 0.3476, 0.3787, 0.5387], ["O", 0.4098, 0.2321, 0.597], ["O", 0.2821, 0.8412, 0.5607], ["O", 0.0437, 0.7649, 0.8689], ["O", 0.7751, 0.7676, 0.9229], ["O", 0.8912, 0.1368, 0.9541], ["O", 0.5348, 0.0739, 0.4608], ["O", 0.6509, 0.7152, 0.1822], ["Y", 0.6982, 0.1656, 0.0793], ["Y", 0.1035, 0.8129, 0.0543], ["Ta", 0.8422, 0.1589, 0.7982], ["Ta", 0.3619, 0.6979, 0.9234], ["O", 0.7669, 0.3732, 0.0488], ["O", 0.1302, 0.0845, 0.9124], ["O", 0.7001, 0.2132, 0.4133], ["Y", 0.5024, 0.1887, 0.7844], ["O", 0.028, 0.8397, 0.6185], ["Y", 0.3343, 0.0349, 0.5166], ["Y", 0.3461, 0.3827, 0.0229], ["O", 0.7381, 0.9231, 0.2538], ["O", 0.1471, 0.7354, 0.2298], ["O", 0.2161, 0.3546, 0.4346], ["O", 0.2105, 0.6332, 0.0045], ["O", 0.7635, 0.5107, 0.6004], ["O", 0.3094, 0.993, 0.1431], ["Y", 0.1296, 0.7619, 0.4301], ["Ta", 0.7588, 0.8217, 0.0844], ["O", 0.1941, 0.4638, 0.1999], ["O", 0.39, 0.5314, 0.8836], ["O", 0.7012, 0.5527, 0.8455], ["Ta", 0.5335, 0.2025, 0.3392], ["O", 0.0807, 0.0169, 0.1522], ["O", 0.3518, 0.1465, 0.3461], ["O", 0.5835, 0.0285, 0.6815], ["O", 0.9165, 0.8361, 0.1255], ["O", 0.5862, 0.3717, 0.7497], ["Ta", 0.6195, 0.5309, 0.6819], ["O", 0.6799, 0.9588, 0.0292], ["O", 0.4931, 0.4869, 0.5747], ["O", 0.2251, 0.0688, 0.687], ["O", 0.4858, 0.8759, 0.3182], ["O", 0.4609, 0.3614, 0.3808], ["O", 0.2519, 0.2058, 0.1005], ["Y", 0.8959, 0.6661, 0.7902], ["O", 0.0678, 0.5563, 0.4152], ["Ta", 0.2819, 0.6271, 0.2063], ["O", 0.3134, 0.6576, 0.3677], ["Y", 0.5773, 0.5081, 0.2706], ["O", 0.8603, 0.0406, 0.4846], ["O", 0.2259, 0.336, 0.6818], ["O", 0.8363, 0.3462, 0.8102], ["O", 0.0001, 0.2042, 0.7181], ["Y", 0.4862, 0.9172, 0.1083], ["Ta", 0.6917, 0.0829, 0.5411], ["Y", 0.9059, 0.3829, 0.6192], ["Ta", 0.2918, 0.0682, 0.9823], ["O", 0.7929, 0.7618, 0.6626], ["Ta", 0.8782, 0.8786, 0.5637], ["O", 0.3749, 0.7454, 0.1079], ["O", 0.9683, 0.3862, 0.2015], ["O", 0.0111, 0.5248, 0.7148], ["O", 0.5691, 0.6615, 0.4124], ["Ta", 0.2107, 0.0909, 0.2613], ["O", 0.6429, 0.309, 0.2341], ["Y", 0.0321, 0.2187, 0.0777], ["O", 0.9317, 0.8221, 0.4077]]}, "run_times": ["r²SCAN and HSE06 on the channel's crystal in our DFT code (8 atoms): 227 s on 16 vCPUs (AMD EPYC).", "melt, quench and vibrations of the glass with PET-MAD, 6 runs (96 atoms): 1,339 to 1,531 s each on 4 vCPUs (AMD EPYC).", "r²SCAN relaxation of the glass in our DFT code, 6 runs (96 atoms): 94 to 526 s each on 16 vCPUs (AMD EPYC, Intel Xeon).", "levels of the glass in our DFT code, once with HSE06 and twice with dielectric-dependent PBE0, 6 runs (96 atoms): 187 to 313 s each on 16 vCPUs (AMD EPYC, Intel Xeon).", "melt and quench of the insulator on the channel with PET-MAD, 10 runs (218 atoms): 567 to 1,190 s each on 16 vCPUs (AMD EPYC, Intel Xeon).", "r²SCAN relaxation of the stack in our DFT code, 10 runs (218 atoms): 176 to 530 s each on 16 vCPUs (AMD EPYC, Intel Xeon)."]}